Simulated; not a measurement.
{"formula": "Cu2ScO4", "space_group": "I4_1/a", "property": "pair of antisites", "of": {"defect": "Cu and Sc on each other's sites", "charge": 0}, "method": {"name": "r²SCAN supercell, relaxed in a fixed cell", "program": "dft", "known_error": "It wasn't checked against measurement; in our tests larger cells changed it by up to 0.52 eV, and may change it by more where the two atoms aren't neighbours or leave their sites."}, "notes": ["Two nearby atoms of unlike elements, from among Cu and Sc, were exchanged in an antiferromagnetic supercell of 112 atoms that repeats every 10.8 Å, and all atoms were relaxed in the fixed cell.", "Only the neutral defect was calculated, though in a crystal with a gap a charged one may cost less.", "The remaining notes are on the crystal's structure and ground state.", "r²SCAN can choose the wrong magnetic order, or give one to a crystal that really has none."], "caution": "Some of these results are doubtful; see the notes after them.", "values": {"energy_to_exchange_two_nearby_atoms_eV": 2.52}, "structure": {"origin_choice": 2, "cell": {"a": 5.434, "c": 9.365}, "sites": [["Cu", "8c", 0, 0, 0], ["Sc", "4b", 0, 0.25, 0.625], ["O", "16f", 0.1547, 0.0546, 0.8219]], "relaxed_in": "r²SCAN", "starting_structure": "a calculated one from the Alexandria database"}, "ground_state": {"method": "r²SCAN", "program": "dft", "energy_above_hull_meV_per_atom": 5, "magnetic_order": "antiferromagnetic"}, "notes_on_the_results": {"notes": ["Those differ slightly, which adds to the error of any difference between the runs, and can by itself fail a check.", "The cheapest pair is Cu–Sc (3.23 Å), whose exchange takes 2.52 eV.", "The mean distance to the atoms that were nearest to each site goes from 1.92 to 2.05 Å with Sc on Cu's site (4 O, which end at 1.95 to 2.10 Å) and from 2.25 to 2.32 Å with Cu on Sc's site (8 O, which end at 2.01 to 2.79 Å). Those atoms are each site's nearest before the swap, and needn't be so afterwards. The distances that shorten by 0.4 Å or more, to under 3.6 Å, are 1 O–Sc from 2.75 to 2.14 Å and 1 O–Sc from 3.03 to 2.44 Å.", "The exchanged atoms' moments: Cu +0.6 μB, against +0.6 on its own site. Each is counted in a sphere whose size follows the atom's shortest bond, so part of a change can come from that. The crystal's gap in r²SCAN is 0.38 eV, and the swap leaves no level deep in it, and no free electrons or holes.", "A learned potential (PET-OMat) gave DFT its first guesses, and found no other low minimum by pushing the atoms around this pair, leaving aside any in which it goes back. Also relaxed: Cu–Sc (3.28 Å), 0.37 eV higher; Cu–Sc (3.32 Å) from its first guess, 0.41 eV higher; Cu–Sc (3.32 Å) from a pushed guess, 0.52 eV higher; Cu–Sc (3.19 Å), 0.78 eV higher.", "The remaining notes are on the crystal's structure and ground state.", "In its magnetic order, a distortion strains the crystal by up to 2.2% and shifts atoms by up to 0.04 Å, which is averaged out in the structure that is given.", "Without a U, the gap in r²SCAN of a compound with moments on an open d shell can be several times too narrow."]}, "run_times": {"this_property": ["The learned potential PET-OMat, relaxations of a supercell with an antisite pair (112 atoms, 4 defect positions): 96 s on 16 vCPUs (AMD EPYC).", "r²SCAN relaxation in a fixed cell, 6 runs (112 atoms, 12 k-points, spin-polarised): from 2.7 min (5 steps) to 10 min (8 steps) on 16 vCPUs (AMD EPYC), summing to 29 min.", "r²SCAN single point, 21 runs (spin-polarised): from 14 s (14 atoms, 96 k-points) to 5.7 min (112 atoms, 36 k-points) on 16 vCPUs (AMD EPYC), summing to 47 min.", "r²SCAN single point (112 atoms, 12 k-points, spin-polarised): 11 min on 16 vCPUs (AMD EPYC).", "Together these used 24 vCPU-hours.", "Its runs, timed or not, include those on the perfect crystal."]}}